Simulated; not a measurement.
{"formula": "ScTiCu4", "space_group": "P4/mmm", "property": "plasma frequency and Fermi velocity", "method": {"name": "r²SCAN", "program": "The DFT code and BoltzTraP2 26.3.1", "known_error": "In our tests on 28 metals, its plasma frequencies missed the measured ones by 13% in the median and were mostly too high, most of all in the magnets Fe and FeSn, at 1.7 and 2.6 times the measured."}, "notes": ["BoltzTraP2 interpolated the bands from 308 irreducible k-points. The sums over the Fermi surface are at 300 K, without spin–orbit coupling. The plasma frequency is Drude's, unscreened. All electrons are taken to have one mean free path λ, which isn't calculated. Correlations that make electrons heavier are left out.", "These are the figures of the magnetic order that is given, and can change much with that order.", "The remaining notes are on the crystal's structure and ground state.", "r²SCAN can give a metal moments that are too large, or that the real one lacks, and can choose the wrong order."], "caution": "The crystal's structure or ground state is in some doubt; see the notes after the results.", "structure": {"cell": {"a": 3.196, "c": 8.204}, "sites": [["Sc", "1a", 0, 0, 0], ["Ti", "1d", 0.5, 0.5, 0.5], ["Cu", "2g", 0, 0, 0.3347], ["Cu", "2h", 0.5, 0.5, 0.184]], "relaxed_in": "r²SCAN", "starting_structure": "a calculated one from the Alexandria database"}, "values": {"plasma_frequency_eV": 3.14, "rms_fermi_velocity_1e5_m_per_s": 4.68, "resistivity_times_mean_free_path_1e-16_ohm_m2": 24.4, "lowest_plasma_frequency_eV": 1.41, "highest_plasma_frequency_eV": 3.71, "resistivity_times_mean_free_path_along_best_axis_1e-16_ohm_m2": 17.7, "resistivity_times_mean_free_path_along_worst_axis_1e-16_ohm_m2": 102}, "ground_state": {"method": "r²SCAN", "program": "dft", "energy_above_hull_meV_per_atom": 15, "magnetic_order": "antiferromagnetic", "kind_of_order_is_decided_in_this_method": false}, "notes_on_the_results": {"notes": ["The plasma frequency is 3.71 eV in the ab plane and 1.41 along c, with a root mean square of 3.14. On their own k-mesh, these sums have 0.24 states per eV and atom at the Fermi level.", "The resistivity times λ is 17.7 × 10⁻¹⁶ Ω m² in the ab plane and 102 along c, with a harmonic mean of 24.4.", "The remaining notes are on the crystal's structure and ground state.", "The magnetic order is undecided, since the lowest states are too close to rank with confidence."]}, "run_times": {"this_property": ["r²SCAN single point with band energies, 5 runs (12 atoms, 484 k-points, spin-polarised): from 16 s (bands at 57 k-points) to 40 s (bands at 320 k-points) on 16 vCPUs (AMD EPYC), summing to 2.5 min.", "BoltzTraP2, band interpolation and Boltzmann transport, 3 runs (12 atoms): from 5 s (14 bands, 57 irreducible k-points) to 6 s (14 bands, 308 irreducible k-points) on 4 vCPUs (AMD EPYC), summing to 16 s.", "Together these used 41 vCPU-minutes."]}}